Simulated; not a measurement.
{"formula": "Ag2MnAlTe4", "space_group": "I-4", "property": "relaxed structure and formation energy", "method": {"name": "r²SCAN+rVV10", "program": "dft", "known_error": "On compounds with a large volume per atom in our tests, it missed measured formation enthalpies by 0.06 eV per atom and volumes by 1.7% on average. Its competing phases and elements may have used any of our builds. Put on one zero, their energies agreed within 0.13 meV per atom in nine of ten, but about one magnetic run in fifty ended in another state."}, "notes": ["A learned potential took the relaxation's first steps, and DFT finished it. No distortion of lower symmetry was looked for, except any that an order of spins or orbitals brings, so the crystal may be unstable against one.", "The values with spin–orbit coupling rest on a further run, with no atom moved and the spins started along c. All the others leave it out.", "The hull is built from a list of measured and predicted phases of these elements, in the same method. Most of those were relaxed by a learned potential and then loosely by DFT, which in a few left the potential's cell as it was.", "In our tests the cohesive energies of 22 transition metals missed by 0.4 eV per atom on average, and a compound carries its elements' errors in proportion.", "The states at the Fermi level are averaged over about 0.1 eV.", "A label such as Ag1 counts that element's sites, in the structure's order.", "Our list of phases has no other structure of this formula, so none was compared.", "r²SCAN+rVV10 can give a metal moments that are too large, or that the real one lacks, and can choose the wrong order."], "caution": "Some of these results are doubtful; see the notes after them.", "values": {"formation_energy_eV_per_atom": -0.311, "energy_above_hull_meV_per_atom": 51, "cohesive_energy_eV_per_atom": 3.26, "band_gap_eV": 0.0, "states_at_fermi_level_per_eV_per_atom": 0.39, "unenhanced_sommerfeld_coefficient_mJ_per_K2_per_mol_of_atoms": 0.91, "density_g_per_cm3": 5.53, "volume_Å3_per_atom": 30.31, "magnetic_order": "ferromagnetic", "kind_of_order_is_decided_in_this_method": true, "net_moment_μB_per_formula_unit": 4.0, "formation_energy_with_spin_orbit_eV_per_atom": -0.306, "band_gap_with_spin_orbit_eV": 0.0, "states_at_fermi_level_with_spin_orbit_per_eV_per_atom": 0.38, "dimensions_of_bonding": 3, "is_polar": false, "nearest_neighbours_Å": {"Al–Te": 2.62, "Mn–Te": 2.67, "Ag–Te": 2.75}, "neighbours": {"Ag1": "4 Te at 2.75 Å [AgTe₄ tetrahedron]", "Ag2": "4 Te at 2.76 Å [AgTe₄ tetrahedron]", "Mn": "4 Te at 2.67 Å [MnTe₄ tetrahedron]", "Al": "4 Te at 2.62 Å [AlTe₄ tetrahedron]", "Te": "1 Al at 2.62 Å, 1 Mn at 2.67 Å and 2 Ag at 2.75 and 2.76 Å"}, "lowest_mixture_of_other_formulas": [{"formula": "AgAlTe2", "space_group": "I-42d", "share_of_atoms": 0.5, "formation_energy_eV_per_atom": -0.398, "structure_is_from": "the Materials Project"}, {"formula": "Ag2Te", "space_group": "P2_1/c", "share_of_atoms": 0.188, "formation_energy_eV_per_atom": -0.081, "structure_is_from": "the Materials Project"}, {"formula": "MnTe2", "space_group": "P-3m1", "share_of_atoms": 0.188, "formation_energy_eV_per_atom": -0.41, "structure_is_by_analogy": true}, {"formula": "MnTe", "space_group": "P4/nmm", "share_of_atoms": 0.125, "formation_energy_eV_per_atom": -0.568, "structure_is_from": "our own calculations"}], "energy_above_that_mixture_meV_per_atom": 51}, "structure": {"cell": {"a": 6.258, "c": 12.381}, "sites": [["Ag", "2a", 0, 0, 0], ["Ag", "2c", 0, 0.5, 0.25], ["Mn", "2b", 0, 0, 0.5], ["Al", "2d", 0, 0.5, 0.75], ["Te", "8g", 0.2346, 0.2539, 0.6265]], "relaxed_in": "r²SCAN+rVV10", "before_relaxation": {"source": "a calculated one from the Alexandria database", "space_group": "I-4", "cell": {"a": 6.33, "c": 12.439}, "sites": [["Ag", "2a", 0, 0, 0], ["Ag", "2c", 0, 0.5, 0.25], ["Mn", "2b", 0, 0, 0.5], ["Al", "2d", 0, 0.5, 0.75], ["Te", "8g", 0.2313, 0.2511, 0.6253]]}}, "notes_on_the_results": {"notes": ["Through its 4 Te, each Ag shares corners with 4 Ag (Ag–Te–Ag 106°), 4 Mn and 4 Al. Through its 4 Te, Mn shares corners with 8 Ag and 4 Al. Through its 4 Te, Al shares corners with 8 Ag and 4 Mn.", "The formation energy is relative to fcc Ag, antiferromagnetic δ-Mn (lower in r²SCAN+rVV10 than its usual form), fcc Al and trigonal Te.", "The MnTe₂ in the mixture lies 5 meV per atom below a measured form, which is in space group Pa-3 (COD 1011352).", "The MnTe in the mixture lies 12 meV per atom below its usual form, which is in space group P6_3/mmc (COD 1537607).", "The Mn ions lie on a symmetry axis and, by a rough count from the net moment, may have their d level partly filled. Uniform strains that split it led to no clearly lower state, but no run started from a Jahn–Teller distortion that alternates from ion to ion. So r²SCAN+rVV10 could have missed a gap that needs such a distortion, or an order of the orbitals or charges."]}, "run_times": {"relaxation_and_ground_state": ["The learned potential PET-OMat, first guess at the structure, which DFT may not use (8 atoms): 10 s on 4 vCPUs (AMD EPYC).", "r²SCAN+rVV10 single point, 4 runs (8 atoms, spin-polarised): from 16 s (36 k-points) to 28 s (75 k-points, light settings) on 4 vCPUs (AMD EPYC), summing to 88 s.", "r²SCAN+rVV10 single point, 9 runs (spin-polarised): from 11 s (8 atoms, 200 k-points, light settings) to 3.4 min (32 atoms, 128 k-points, light settings) on 16 vCPUs (AMD EPYC), summing to 7.9 min.", "r²SCAN+rVV10 relaxation, 2 runs (spin-polarised): 16 s (8 atoms, 144 k-points, 5 steps) and 55 s (16 atoms, 72 k-points, 4 steps) on 16 vCPUs (AMD EPYC).", "r²SCAN+rVV10 single point with band energies, 2 runs (8 atoms, 432 k-points, spin-polarised): 21 s (bands at 6 k-points) and 43 s (bands at 144 k-points) on 16 vCPUs (AMD EPYC).", "r²SCAN+rVV10 single point with density of states (8 atoms, 75 k-points, 600-point k-mesh for the density of states, spin-polarised): 17 s on 16 vCPUs (AMD EPYC).", "r²SCAN+rVV10+SOC single point with density of states (8 atoms, 75 k-points, 600-point k-mesh for the density of states): 2.8 min on 16 vCPUs (AMD EPYC).", "Together these used 3.6 vCPU-hours."]}}